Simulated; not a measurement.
{"formula": "NiPd2As4", "space_group": "C2/m", "property": "Bader charges", "method": {"name": "r²SCAN, with Bader's analysis of the density", "program": "our DFT code", "known_error": "In our tests on over 100 crystals, our DFT code's and VASP's mean charges of an element differed by 0.01 e in the median, and by about 0.3 e at most, in perchlorates, where our DFT code's match a calculation with all the electrons."}, "notes": ["Sites are numbered by element in the order of the structure's list, and are given only where an element's atoms differ by 0.05 e or more.", "A Bader charge is not an oxidation state: in a salt it's usually smaller, and in an alloy it also counts how the atoms share the space.", "Our own script averages the atoms' charges, and gives any maximum of the density on a bond between two like atoms of a non-metal or metalloid to those atoms.", "Electrons between the atoms, as in an electride, count as an atom's unless the density has a maximum there."], "structure": {"cell": {"a": 11.76, "b": 3.673, "c": 6.132, "beta": 117.56}, "sites": [["Ni", "2a", 0, 0, 0], ["Pd", "4i", 0.2727, 0, 0.3108], ["As", "4i", 0.0879, 0, 0.4338], ["As", "4i", 0.373, 0, 0.0227]], "relaxed_in": "r²SCAN", "starting_structure": "a calculated one from the Alexandria database"}, "values": {"mean_charges_e": {"Ni": 0.1, "Pd": -0.09, "As": 0.02}, "charges_of_unlike_sites_e": {"As1": 0.06, "As2": -0.02}, "mean_basin_volumes_Å3": {"Ni": 11.1, "Pd": 16.7, "As": 18.2}}, "ground_state": {"method": "r²SCAN", "program": "our DFT code", "energy_above_hull_meV_per_atom": 83, "magnetic_order": "none"}, "run_times": {"this_property": ["Our DFT code, r²SCAN single point with Bader charges (7 atoms, 784 k-points): 17 s on 16 vCPUs (AMD EPYC)."]}}